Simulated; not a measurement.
{"formula": "Nb2Fe5AlB2", "space_group": "P4/mbm", "property": "magnetic ground state among collinear orders", "method": {"name": "r²SCAN", "program": "dft", "known_error": "On metals of V to Ni other than oxides and halides in our tests, it told rightly whether a magnet has a net moment or is an antiferromagnet in 82 of 96, made strong magnets' net moments 14% too large on average, and gave moments to 13 of 22 that have no magnetic order. Its competing phases and elements may have used any of our builds. Put on one zero, their energies agreed within 0.13 meV per atom in nine of ten, but about one magnetic run in fifty ended in another state."}, "notes": ["The moments are spins alone, and a site's is that within a sphere whose radius is about 0.4 of its atom's shortest bond.", "A label such as Fe1 counts that element's sites, in the structure's order.", "The polarisation is averaged over about 0.1 eV.", "Moments that are too large can reverse the polarisation's sign, as they do in iron.", "r²SCAN puts the magnetic metals Cr, Fe and Co too low in energy beside many of their compounds, so one that has been made can seem unstable, most of all where that element is among its competing phases.", "In our tests r²SCAN made most magnetic metals' net moments too large, a few by over half. A weak moment can be several times too large, and even a large one may not be real."], "caution": "Some of these results are doubtful; see the notes after them.", "values": {"magnetic_order": "ferromagnetic", "kind_of_order_is_decided_in_this_method": true, "net_moment_μB_per_formula_unit": 0.92, "magnetisation_T": 0.099, "site_moments_μB": {"Nb": -0.06, "Fe1": [0.36, -0.16], "Fe2": [0.65, -0.12]}, "spin_polarisation_at_fermi_level_percent": 33, "list_of_orders": [{"order": "the ground state's order (spins opposed in all of the Fe1–Fe1 pairs at 2.89 Å)", "energy_meV_per_magnetic_atom": -0.5}, {"order": "parallel spins (0.1 μB on Fe)", "energy_meV_per_magnetic_atom": 0}, {"order": "no moments", "energy_meV_per_magnetic_atom": 1.2}]}, "structure": {"cell": {"a": 8.634, "c": 2.907}, "sites": [["Nb", "4g", 0.177, 0.677, 0], ["Fe", "2c", 0, 0.5, 0.5], ["Fe", "8j", 0.0684, 0.22, 0.5], ["Al", "2a", 0, 0, 0], ["B", "4g", 0.3785, 0.8785, 0]], "relaxed_in": "r²SCAN", "starting_structure": "a calculated one from the Alexandria database"}, "ground_state": {"method": "r²SCAN", "program": "dft", "energy_above_hull_meV_per_atom": 181}, "notes_on_the_results": {"notes": ["By their coarse meshes of k-points, the list's energies can be several meV off.", "DFT often gives a metal weak moments that the real one lacks, so this one's may not be real.", "This is the lowest state found from 84 collinear starts. The list's distances and energies, per magnetic atom, are from rougher runs with fewer k-points, on the structure relaxed from parallel spins. With the full k-points, and relaxed only where that promised a gain, the best other state, which has no moments, lies 6.9 meV per magnetic atom higher. The atoms that count as magnetic here are half of the Fe.", "In its magnetic order, a distortion shifts atoms by up to 0.03 Å, which is averaged out in the structure that is given."]}}